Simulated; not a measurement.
{"formula": "Zr3RhIr2Zn3", "space_group": "P-62m", "property": "Mössbauer parameters", "of": {"nucleus": "193Ir"}, "method": {"name": "r²SCAN", "program": "dft", "known_error": "These runs use's own PAW data, which differ from the ground state's."}, "notes": ["Spin–orbit coupling is left out, which can move the gradients at and beside Ir. In our tests it moved some heavy elements' by next to nothing, and Bi's in Bi₂Se₃ by over half."], "values": {"sites": {"Ir": {"isomer_shift_mm_per_s": 1.67, "quadrupole_splitting_mm_per_s": 4.01, "Vzz_1e21_V_per_m2": 26.0, "asymmetry": 0, "Vzz_axis": "along c"}}}, "structure": {"cell": {"a": 7.351, "c": 3.218}, "sites": [["Zr", "3f", 0.389, 0, 0], ["Rh", "1a", 0, 0, 0], ["Ir", "2d", "1/3", "2/3", 0.5], ["Zn", "3g", 0.7246, 0, 0.5]], "relaxed_in": "r²SCAN", "starting_structure": "a calculated one from the Open Quantum Materials Database"}, "ground_state": {"method": "r²SCAN", "program": "dft", "energy_above_hull_meV_per_atom": 63, "magnetic_order": "none"}, "notes_on_the_results": {"notes": ["The parameters are for atoms at rest. Velocities are for the γ ray of 73 keV. The splitting has the sign of eQVzz, for the ground level's tabulated quadrupole moment Q of +751 mb (Stone, IAEA, INDC(NDS)-0833, 2021).", "By Löwdin's projections in the DFT code, Ir's d orbitals hold 8.12 electrons, and dxy + dx²−y² − (dxz + dyz)/2 − dz² is +0.11, with z along the axis of Vzz. These counts move charge from anions to cations, so they compare only between sites with like neighbours, and to about 0.03 electron. A positive imbalance makes Vzz more positive, but uneven p orbitals, which aren't counted, often outweigh it.", "The isomer shift is against Ir metal, from the density at the nucleus by a straight line that is fitted to the measured shifts of 7 sites. So few sites make the known error itself unsure, and five of them are complex ions, which we calculated in salts of our own choice."]}, "run_times": {"this_property": ["r²SCAN single point with electric field gradients (9 atoms, 3,025 k-points): 2.4 min on 4 vCPUs (Intel Xeon).", "r²SCAN single point with electric field gradients on a coarser k-mesh as a check (9 atoms, 1,620 k-points): 81 s on 4 vCPUs (Intel Xeon).", "r²SCAN single point (9 atoms, 735 k-points): 43 s on 4 vCPUs (Intel Xeon).", "Together these used 18 vCPU-minutes."]}}